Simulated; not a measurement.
{"formula": "Ca3Zn4In2", "space_group": "C2/m", "property": "surface energy and work function", "of": {"face": "(0 0 1)", "termination": "Zn, with Ca at 0.79 Å beneath it as cut"}, "method": {"name": "r²SCAN on a slab", "program": "dft"}, "notes": ["The slab is bare and stoichiometric. A learned potential (PET-OMat) chose its cut and starting positions, from which r²SCAN relaxed it, with its middle held."], "caution": "Some of these results are doubtful; see the notes after them.", "structure": {"cell": {"a": 10.955, "b": 4.628, "c": 8.86, "beta": 112.92}, "sites": [["Ca", "2a", 0, 0, 0], ["Ca", "4i", 0.3464, 0, 0.3198], ["Zn", "4i", 0.0749, 0, 0.4166], ["Zn", "4i", 0.2759, 0, 0.9498], ["In", "4i", 0.3669, 0, 0.7033]], "relaxed_in": "r²SCAN", "starting_structure": "a calculated one from the Alexandria database", "slab": {"atoms": 18, "thickness_A": 16.3, "surface_cell": {"a": 4.63, "b": 5.95, "gamma": 112.9}}}, "values": {"surface_energy_J_per_m2": null, "work_function_eV": null}, "ground_state": {"method": "r²SCAN", "program": "dft", "energy_above_hull_meV_per_atom": 20, "magnetic_order": "none"}, "notes_on_the_results": {"notes": ["More than 3.5 Å below the face, neighbouring atoms move 0.5 Å against each other as the slab relaxes, so it may no longer be a piece of this crystal. So its figures are unreliable, and none is given as a value.", "The cut breaks 15.8 Ca–Zn (3.16 Å), 7.9 Ca–In (3.32 Å), 7.9 Zn–In (3.22 Å), 3.9 Ca–Ca (3.63 Å) and 3.9 Zn–Zn (2.60 Å) bonds per nm², for the two new faces together."], "on_the_method": {"known_error": "None applies, since it gives no value."}}, "run_times": {"this_property": ["The learned potential PET-OMat, first guess at the structure, which DFT may not use (9 atoms): 11 s on 4 vCPUs (AMD EPYC).", "The learned potential PET-OMat, screening and relaxations of candidate slabs, 3 runs (at most 112 atoms): from 51 s (1 face) to 6.8 min (16 faces) on 16 vCPUs (AMD EPYC), summing to 9.4 min.", "r²SCAN relaxation in a fixed cell, 4 runs (cell with vacuum): from 1.9 min (18 atoms, 64 k-points, 5 steps) to 17 min (54 atoms, 24 k-points, 7 steps) on 16 vCPUs, summing to 29 min.", "r²SCAN single point, 8 runs: from 35 s (9 atoms, 1,092 k-points) to 6.4 min (54 atoms, 48 k-points, cell with vacuum) on 16 vCPUs, summing to 17 min.", "Together these used 15 vCPU-hours.", "These runs were for 4 cuts of its faces together."]}}